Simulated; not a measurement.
{"property": "core-level binding energies and their shifts (XPS)", "surface": "Si(100)-(2×1), with one F on each dimer atom", "species": "F2 (fluorine), after a reaction on the surface. It is split into 2 × F (bonded to the surface's Si). Within the adsorbate 1 F–F bond opened. Within the slab 1 Si–Si bond opened.", "structure_from": "r²SCAN+rVV10 in our DFT code relaxed it, after a search with a learned potential. That search was for the whole adsorbate and met this product on the way, so other products may lie lower, and the barrier to it wasn't calculated. In that functional it lies at -8.54 eV from the clean slab and the free adsorbate.", "series": ["Core levels of the products of the adsorption of fluorinating gases on Si(100)-(2×1), with one F on each dimer atom, changing the gas", "Core levels of the products of the adsorption of F2 on Si(100), changing how the surface is ended"], "slab": "The slab was cut from the bulk crystal, with 7 atomic layers and an H-capped back. The lowest 2 layers and their H are held. Here its cell has 56 Si, 16 H and 10 F in all, on 1.18 nm², which makes 0.85 of the added species per nm².", "definition": "A binding energy is the energy that takes one electron out of that atom's core shell, with the other electrons relaxed and the nuclei held, as in the main line of an X-ray photoelectron spectrum (XPS). It counts from the clean face's vacuum level, with the substrate's own lines held where they are on the clean face, as spectra are aligned in practice. A measured spectrum counts from the sample's Fermi level, and so lies several eV lower, so it's the distances between the lines here, the substrate's included, that compare with one. A shift is this line less the other, so that a positive one is a higher binding energy. Its initial-state part is the change in the depth of the shell's Kohn–Sham level without a hole, and its final-state part is the rest, which is negative where the hole is better screened. Satellites, multiplets and vibrations are left out.", "method": "Plane-wave PAW DFT in VASP 6.6.1, in r²SCAN, HSE06 and PBEsol, all on that one structure, with a cutoff of 450 eV, real-space projectors, Gaussian smearing of 0.05 eV, a shifted 2×2 mesh, and the Coulomb kernel cut off across the vacuum. The PAW files are Si_GW, H and F. Each energy is the difference of two self-consistent total energies, with and without the hole (ΔSCF). The hole is spherical and has no spin, and the rest of the core is frozen. The runs have no spin. The electron leaves the slab. Our own classical correction turns the thin slab, with a hole in every cell, into a thick solid with one hole. It treats the hole as a charge in a layered dielectric (after Komsa and Pasquarello, Phys. Rev. Lett. 110, 095505, 2013), whose permittivity is the slab's own answer to a field in r²SCAN. With a hole the bands' fillings are held, with few or no empty bands, so VASP's warnings of too few bands and of their order are expected. The energy is minimised until a step gains under 3 meV, or for at most 16 steps (twice, if those still gain over 30), in PBEsol from the ground state's orbitals, and then in each other functional from the last one's. That aims at the state which grows out of the ground state, though where the hole pulls an empty level down, electrons can drift into it. HSE06 took one point of that mesh, plus r²SCAN's change from there to the whole mesh. Charges are Bader's, from critic2, and count the hole's own. They're only a rough guide to a shift, since a hole makes its atom's basin swell, and the border between two atoms of one element moves easily. So a species' gain of Bader electrons overstates what the hole draws from the slab, most of all where its atom is bonded to the surface. A bond here is a distance within about 0.4 Å of the sum of two covalent radii.", "scale": "The calculation gives only differences, so each functional is made to match one measured line of each element, which no shift depends on: F 1s at 694.31 eV in HF gas (as given by Beach, 1985); Si 2p3/2 at 107.1 eV in SiH4 gas (our estimate from the 107.3 eV that Ozaki et al., 2016 give for Si 2p, which we take for the doublet's centre).", "known_errors": "Our lab check was on bare and ended faces of Si, Ge, diamond and SiC, small organic molecules on Si and Ge, and bare III–V faces. r²SCAN missed 31 measured shifts between two lines of one element in one sample by 0.12 eV on average, or 25% of their mean size (HSE06 by 0.12 eV and PBEsol by 0.14 eV), and by 0.6 at most, and had the right sign in 24 of the 25 of 0.2 eV or more. It missed 6 distances between lines of unlike elements by 0.17 eV on average, or 0.06% (HSE06 by 0.16 eV and PBEsol by 0.24 eV), and by 0.3 at most. In a change of those from one species or surface to another it missed by 0.23 eV, or 25% of the changes' mean size. That met our own marks. On the molecules by which we chose the PAW files, r²SCAN's shifts differed on average from those of all-electron PySCF, whose whole core relaxes, by 0.03 eV for F (3%; 8 molecules; 0.01 eV in the final-state part alone) and 0.18 eV for Si (7%; 6 molecules; 0.11 eV in the final-state part alone). In tests on a few insulators and semiconductors, a line moved by 0.03 eV on average and 0.16 at most with the holes twice as far apart, at the same coverage (21 holes, in PBEsol); by 0.03 eV on average and 0.10 at most with a thicker slab (9 holes, in PBEsol); by 0.01 eV on average and 0.08 at most with a finer k-mesh (15 holes, in PBEsol); by 0.03 eV on average and 0.13 at most with a cutoff of 600 eV and exact projectors (9 holes, in r²SCAN). No shift of a surface species from a free molecule was checked against measurements, and such a one also has the error of the face's vacuum level. The lines are for this coverage, and include the field of the species in the other cells. In three PBEsol tests outside metals, a quarter of the coverage moved a line by 0.14 to 0.37 eV, or 14 to 27% of the species' change to the vacuum level. A line also depends on its structure: bonds 0.02 Å shorter moved one molecule's Hf 4f by 0.22 eV.", "substrate": {"about": "Its own lines are of a hole on one atom near the clean slab's middle, which is only 6 Å under its outermost atoms, moved by their initial-state shifts to the mean of that element's atoms there.", "binding_energy_eV": {"Si 2p3/2": {"r²SCAN": 105.54, "HSE06": 105.72, "PBEsol": 105.63}}, "standard_deviation_of_those_atoms'_levels_in_r²SCAN_eV": {"Si": 0.11}, "electronic_permittivity_in_the_slab's_middle_in_r²SCAN": 11.2, "change_of_the_vacuum_level_from_the_clean_face's_in_r²SCAN_eV": 0.01}, "lines": [{"line": "F 1s", "atom": "F1", "which_is": "F, bonded to Si of the surface", "atoms_like_it_with_itself": 2, "bond_lengths_ang": {"surface Si": [1.58]}, "height_over_the_clean_face's_outermost_heavy_atom_ang": -0.1, "binding_energy_eV": {"r²SCAN": 692.1, "HSE06": 692.07, "PBEsol": 691.99}, "shifts": [{"from": "free F2's F bonded to F", "eV": {"r²SCAN": -4.64, "HSE06": -4.66, "PBEsol": -4.85}, "initial-state_part_in_r²SCAN_eV": -1.72, "final-state_part_in_r²SCAN_eV": -2.92}], "in_r²SCAN": {"bader_charge_without_and_with_the_hole_e": [-0.83, -0.03], "species'_gain_of_bader_electrons_with_the_hole": 0.21, "correction_for_the_hole's_images_already_included_eV": 2.55}}, {"line": "Si 2p3/2", "atom": "Si2", "which_is": "surface Si bonded to F and 2 Si, and to F of the species", "atoms_like_it_with_itself": 2, "bond_lengths_ang": {"F": [1.6], "Si": [2.35, 2.35], "species F": [1.58]}, "height_over_the_clean_face's_outermost_heavy_atom_ang": -1.4, "binding_energy_eV": {"r²SCAN": 107.76, "HSE06": 107.91, "PBEsol": 107.62}, "shifts": [{"from": "the substrate's own line", "eV": {"r²SCAN": 2.21, "HSE06": 2.19, "PBEsol": 1.98}, "initial-state_part_in_r²SCAN_eV": 1.27, "final-state_part_in_r²SCAN_eV": 0.94}], "in_r²SCAN": {"bader_charge_without_and_with_the_hole_e": [1.61, 0.92], "correction_for_the_hole's_images_already_included_eV": 2.31}}], "agreement_of_the_functionals": {"shifts_whose_sign_they_agree_on": 2, "shifts_whose_sign_they_disagree_on": 0, "their_mean_span": "0.22 eV, or 6% of the shifts' mean size"}, "clean_face's_top_atoms'_binding_energies_in_r²SCAN_eV": ["F bonded to Si, 0.0 Å deep: 691.65", "Si bonded to F and 3 Si, 1.5 Å deep: 106.64", "Si bonded to 4 Si, 2.7 Å deep: 105.44"], "structure": {"about": "In Å, with z along the outward normal. The atoms with lines are numbered, and the rest of the species and the slab's nearest atoms follow.", "cell_ang": [[10.872, 0.0, 0.0], [0.0, 10.872, 0.0], [0.0, 0.0, 21.0]], "atoms": ["F1 0.00 0.00 0.00", "Si2 2.41 -2.40 -1.36", "F 1.82 -1.81 -0.02", "Si -0.58 0.58 -1.35", "F 3.49 -3.49 -0.89", "Si 0.85 -3.62 -2.63", "Si 3.63 -0.85 -2.63", "F -1.66 1.66 -0.90", "Si -1.79 -0.98 -2.63", "Si 0.98 1.79 -2.62"]}, "run_times": ["the ground state of a slab in VASP, in PBEsol and then r²SCAN, with its answer to a field (82 atoms): 559 s on 16 vCPUs (Intel Xeon).", "the ground state of a slab in VASP, in PBEsol and then r²SCAN and then HSE06 (82 atoms): 791 s on 16 vCPUs (AMD EPYC).", "a core hole of a slab in VASP, in PBEsol and then r²SCAN, 2 runs (82 atoms): 245 to 261 s each on 16 vCPUs (Intel Xeon).", "a core hole of a slab in VASP, in PBEsol and then r²SCAN and then HSE06, 2 runs (82 atoms): 297 to 396 s each on 16 vCPUs (AMD EPYC, Intel Xeon)."]}